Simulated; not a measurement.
{"formula": "CdInPSe", "space_group": "R3m", "property": "point defect", "of": {"defect": "F on Se's site"}, "method": {"name": "HSE06 supercell at one k-point, with the atoms held where r²SCAN+rVV10 left them after a search in PBEsol, and corrected for its size", "program": "VASP 6.6.1, with our DFT code for the band gap and the permittivities, and pydefect 0.10.1 for the correction"}, "notes": ["Charges from +1 to −1 were calculated, in a supercell of 48 atoms whose images lie 11.2 Å apart. There, at one mean-value k-point, away from Γ, VASP relaxed 13 defect structures with PBEsol, and then, with r²SCAN+rVV10, the best at each charge that the defect held. A relaxation stops, often at its first step in the second functional, once it is predicted to gain under 4 meV more in the first or 8 meV in the second, and that gain is counted. One that runs out of steps may have up to 50 meV left. The size correction (after Kumagai and Oba) uses a static permittivity of 11.3 to 11.4 by axis.", "Only the nearest neighbours are listed, so longer bonds may be left out.", "A shallow level's depth isn't the hybrid's own, since the model takes its mass and permittivity from the study in r²SCAN."], "caution": "The crystal's structure or ground state is in some doubt; see the notes after the results.", "structure": {"cell": {"a": 4.211, "c": 20.953}, "sites": [["Cd", "3a", 0, 0, 0], ["In", "3a", 0, 0, 0.4903], ["P", "3a", 0, 0, 0.1207], ["Se", "3a", 0, 0, 0.6165]], "relaxed_in": "r²SCAN+rVV10", "starting_structure": "a calculated one, made by putting other elements into a structure from the Materials Project or the Crystallography Open Database and relaxing it with the learned potential PET-OMat"}, "values": {"host_band_gap_eV": 1.36, "stable_charges": [1, 0], "transition_levels": [{"charges": "+1/0", "above_valence_band_eV": 1.35, "below_conduction_band_eV": 0.01, "kind": "shallow donor"}]}, "ground_state": {"method": "r²SCAN+rVV10", "program": "our DFT code", "energy_above_hull_meV_per_atom": 18, "magnetic_order": "none"}, "notes_on_the_results": {"notes": ["VASP then ran HSE06 on three of the defect's structures and on the perfect cell, with the atoms held. Those are the states that were stable in r²SCAN or might become so, and the hybrid hasn't tested any other charge. The valence-band top is the perfect cell's highest level, moved by r²SCAN's step from its k-point to the true top, and the gap of 1.4 eV is HSE06's by our DFT code.", "As the Fermi level rises through the gap, the defect's charge goes from +1 to 0. (+1/0) is shallow: no deeper state of its electron was found, and a hydrogen-like model with a calculated band mass of 0.098 free-electron masses binds it by roughly 0.01 eV. No negative state was found to be stable in the gap (though the crossing (+1/−1) lies only 0.18 eV inside the conduction band).", "Counting from the valence-band top, the study from r²SCAN+rVV10's energies, in the same gap, has (+1/−1) at 1.35 eV.", "At a charge of +1, it has 1 In at 2.27 Å and 2 Cd at 2.45 to 2.51 Å, where Se had 1 In at 2.64 Å and 3 Cd at 2.65 Å (of which 1 Cd is now 3.52 Å away), and lies 0.5 Å off the site.", "The remaining notes are on the crystal's structure and ground state.", "At its size, the gap in r²SCAN+rVV10 is typically 20 to 40% too narrow, by our tests, and can be under half the real one."], "on_the_method": {"known_error": "Twenty donors' levels were 0.13 eV from measured ones on average, but the eight deeper than 0.1 eV were 0.3 off and the worst 1.2."}}, "run_times": {"this_property": ["Our DFT code, r²SCAN single point, 2 runs (4 atoms): 6 s (108 k-points) and 8 s (392 k-points) on 4 vCPUs (AMD EPYC).", "Our DFT code, r²SCAN single point with band energies, 5 runs (4 atoms): from 7 s (242 k-points, bands at 12 k-points) to 17 s (242 k-points, bands at 150 k-points) on 4 vCPUs (AMD EPYC), summing to 50 s.", "Our DFT code, HSE06 single point with band energies (4 atoms, 196 k-points, bands at 1 k-point): 36 s on 16 vCPUs (AMD EPYC).", "Our DFT code, r²SCAN DFPT Γ-point phonons, permittivity and Born charges with their ground state (4 atoms, 242 k-points, 1,323-point k-mesh for the density and further k-points of its own for the field's response): 41 s on 16 vCPUs (AMD EPYC).", "pydefect, finite-size charge corrections, 16 runs: 2 to 4 s each on 4 vCPUs, summing to 42 s.", "Its runs, timed or not, include those on the perfect crystal, and the semilocal search for the defect's structures."]}}